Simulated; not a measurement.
{"formula": "Rb3Mn2SnF9", "space_group": "P-3m1", "property": "magnetic ground state among collinear orders", "method": {"name": "r²SCAN+U (U = 1.7 eV on Mn)", "program": "dft", "known_error": "On oxides and halides with a U in our tests, it told rightly whether a magnet has a net moment or is an antiferromagnet in 158 of 184, missed measured ordered moments by 0.3 μB on average, and gave an order to 10 of 11 that really have none. Its competing phases and elements may have used any of our builds. Put on one zero, their energies agreed within 0.13 meV per atom in nine of ten, but about one magnetic run in fifty ended in another state."}, "notes": ["The moments are spins alone, and a site's is that within a sphere whose radius is about 0.4 of its atom's shortest bond.", "The values with spin–orbit coupling rest on a further run, with no atom moved and the spins started along c. All the others leave it out.", "In our tests on five chlorides and bromides, the gap in r²SCAN with a U was up to 1.5 eV too narrow. We have tested no fluoride, whose gap may be several eV too narrow."], "caution": "Some of these results are doubtful; see the notes after them.", "structure": {"cell": {"a": 6.176, "c": 7.66}, "sites": [["Rb", "1a", 0, 0, 0], ["Rb", "2d", "1/3", "2/3", 0.3249], ["Mn", "2d", "1/3", "2/3", 0.8473], ["Sn", "1b", 0, 0, 0.5], ["F", "3e", 0.5, 0, 0], ["F", "6i", 0.1749, 0.8251, 0.6844]], "relaxed_in": "r²SCAN+U (U = 1.7 eV on Mn)", "starting_structure": "a calculated one from the Alexandria database"}, "values": {"magnetic_order": "antiferromagnetic", "kind_of_order_is_decided_in_this_method": true, "net_moment_μB_per_formula_unit": 0.0, "site_moments_μB": {"Mn": [4.24, -4.24]}, "with_spin_orbit": {"sizes_of_spin_moments_μB": {"Mn": 4.24}}, "without_it_on_the_same_k_points": {"sizes_of_spin_moments_μB": {"Mn": 4.24}}, "list_of_orders": [{"order": "the ground state's order (spins opposed in all of the Mn–Mn pairs at 4.27 Å and all at 6.40 Å)", "energy_meV_per_magnetic_atom": -11.9}, {"order": "spins opposed in all of the Mn–Mn pairs at 4.27 Å and none at 6.40 Å", "energy_meV_per_magnetic_atom": -11.1}, {"order": "spins opposed in 2/3 of the Mn–Mn pairs at 4.27 Å and 1/3 at 6.40 Å", "energy_meV_per_magnetic_atom": -8.2}, {"order": "spins opposed in 2/3 of the Mn–Mn pairs at 4.27 Å and 2/3 at 6.40 Å", "energy_meV_per_magnetic_atom": -7.2}, {"order": "parallel spins", "energy_meV_per_magnetic_atom": 0}]}, "ground_state": {"method": "r²SCAN+U", "program": "dft", "energy_above_hull_meV_per_atom": 61}, "notes_on_the_results": {"notes": ["By their coarse meshes of k-points, the list's energies can be several meV off.", "Spins are opposed in all of the Mn–Mn pairs at 4.27 Å and in none at 6.18 Å. The spins form alternating (001) layers, 2.3 to 5.3 Å apart. The pairs that F bridges at over 140° are Mn–F–Mn at 4.27 Å (180°), all opposed.", "This is the lowest state found from eight collinear starts. The list's distances and energies, per Mn, are from rougher runs with fewer k-points, on the structure relaxed from parallel spins. With the full k-points, and relaxed only where that promised a gain, this state lies 11.9 meV per Mn below parallel spins. Relaxing this order promised next to no gain, so its structure is the one to which the parallel start relaxed. In rougher runs, whose k-points may differ, another magnetic order lies only 0.8 meV per Mn above the one that is given, and has a gap in r²SCAN+U that is about 0.5 eV narrower. The list leaves out further states, from −4.5 up."]}}